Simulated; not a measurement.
{"formula": "CsBaLaCl6", "space_group": "P-31c", "property": "spin–orbit splittings at the band edges", "method": {"name": "r²SCAN with spin–orbit coupling", "program": "dft", "known_error": "In our tests on 11 semiconductors with no atom heavier than tellurium, r²SCAN's split-off energies were typically 5% under the measured ones (in Carrier and Wei, arXiv:cond-mat/0403409), while its gaps are usually too narrow, and its spin splittings have had only one test against measurement (Sakano et al., arXiv:1205.3005)."}, "notes": ["The bands, and so the gap, were made self-consistent with spin–orbit coupling, with no atom moved.", "The crystal has an inversion, which with time reversal keeps every level twofold, so no band's spins are split.", "Coordinates of k are in the reciprocal axes of the conventional cell.", "The remaining notes are on the crystal's structure and ground state.", "The gap of a halide in r²SCAN+rVV10 is typically 25 to 35% too narrow, by our tests."], "values": {"r²SCAN_gap_without_the_coupling_eV": 5.33, "r²SCAN_gap_with_the_coupling_eV": 5.26, "valence_top_at": "near k = (0.5, −0.25, 0.33)", "conduction_bottom_at": "M", "valence_spin_splitting_meV": 0, "valence_spin_splitting_coefficient_α_eV_Å": 0, "conduction_spin_splitting_meV": 0, "conduction_spin_splitting_coefficient_α_eV_Å": 0}, "structure": {"cell": {"a": 7.902, "c": 13.041}, "sites": [["Cs", "2b", 0, 0, 0], ["Ba", "2c", "1/3", "2/3", 0.25], ["La", "2d", "2/3", "1/3", 0.25], ["Cl", "12i", 0.0251, 0.3887, 0.6311]], "relaxed_in": "r²SCAN+rVV10", "starting_structure": "a calculated one from the Alexandria database"}, "ground_state": {"method": "r²SCAN+rVV10", "program": "dft", "energy_above_hull_meV_per_atom": 125, "magnetic_order": "none"}, "notes_on_the_results": {"notes": ["Without the coupling, neither edge is a threefold level that lies clear of the other bands, so no split-off energy is given."]}, "run_times": {"this_property": ["r²SCAN single point, 2 runs (18 atoms): 16 s (18 k-points) and 38 s (75 k-points) on 4 vCPUs (Intel Xeon).", "r²SCAN single point with band energies, 3 runs (18 atoms, 18 k-points): from 14 s (bands at 15 k-points) to 23 s (bands at 27 k-points) on 16 vCPUs (Intel Xeon), summing to 60 s.", "r²SCAN+SOC single point with band energies (18 atoms, 18 k-points, with a search for the band edges over many further k-points): 11 s on 16 vCPUs (AMD EPYC).", "Together these used 23 vCPU-minutes."]}}